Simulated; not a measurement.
{"what": "The passage of one Ar atom from the gas through graphene with a divacancy rebuilt as three pentagons and three heptagons.", "series": ["Gases through graphene with a divacancy rebuilt as three pentagons and three heptagons (the gas changes)", "Ar through openings in graphene (the opening changes)"], "method": "Plane-wave PAW DFT in VASP 6.6.1, with Gaussian smearing of 0.05 eV, and a correction of the energy for the cell's dipole. Structures, and every value that names no other method, are from r²SCAN+rVV10 on a shifted 2×2 k-mesh, at its own lattice constant. Structures, paths and vibrations are on quicker settings (450 eV, coarser grids and softer datasets), and the values under energies are single points at 500 eV. At each minimum and top the next lower total moment was tried too. So was the next higher, if the free guest and the empty sheet have that much, if moments were opposed, or if the gap for turning a spin was under 1.2 eV. Where a low-lying state had two or more unpaired electrons on separate atoms, one start with those opposed was tried as well. The values of HSE06+D3(BJ), rev-vdW-DF2, RPBE+D3(0) are single points at those structures, from r²SCAN+rVV10's lowest spin state and any of another total within 0.4 eV, and not their own minima or saddles. D3 is added by the library dftd3, with no three-body term. Each value under energies includes the change that r²SCAN+rVV10 gave on a shifted 4×4 k-mesh. The periodic cell is neutral, with one guest, and the sheet free-standing, with no substrate or field. Spin is collinear, with no spin–orbit coupling. Energies are static, with no zero-point or thermal terms, except where they say so.", "search": "The learned potential PET-MAD-S 1.6 proposed the structures. It relaxed the gas from 36 random places and turns within the sheet, each at a fixed height and within 1.9 Å of the defect's middle, and from ten above it. From 4 of the lowest of those in which the gas and the sheet stayed whole, it pulled the gas out to both sides, which gave 1 whole way through. r²SCAN+rVV10 followed the lowest from end to end, by our own optimiser: each image was relaxed across the path, with a spring to its proposed place, and the saddles of any highest humps were then converged with no spring. A saddle's order was tested only in the gas's own vibrations. Minima were relaxed in r²SCAN+rVV10 with every atom free and the cell fixed. No way was tried on which the gas comes out in pieces or changes atoms with the sheet, and reactions weren't searched for, so a lower route or minimum may exist.", "lab_check": "This kind missed four of its five marks against measurements, in r²SCAN+rVV10, one of them only for want of two rates. The barriers out of bilayer silica's cage for Ar, Kr and Xe are 1% under, 11% over and 22% over those that we infer from release temperatures on Ru (Zhong et al., Adv. Funct. Mater. 29, 1806583), so their rise from Ar to Xe is 57% too steep. Ten wells on graphene are 19% deeper in all than values scaled from graphite's, and neon's twice as deep. Three wells' heights are within 4%. Of twelve measured limits on rates through perfect sheets, ten are met, and for two we have no rate. We found no measured barrier for a known vacancy, boundary or hole, so those are unchecked.", "known_errors": "The search can miss a lower path or minimum. Eight random cases were searched again, harder and from another seed: seven gave the same within 2 meV, and one a top 16% higher. In cells 1.8 times as large, three cases on graphene and h-BN had tops and wells within 7%. The other functionals are at the main one's lattice constant, so part of their spread is strain. In graphene and h-BN, RPBE gains about 0.8 eV for each Å by which the sheet's bonds lengthen in all, which can be most of a low barrier, and rev-vdW-DF2 a third of that. On the chalcogenides that turns the relaxations' noise into up to 0.01 eV, or all of helium's well. ", "definitions": "Energies count from the free, relaxed gas and the empty sheet, unless they say otherwise. The path runs from above the sheet to below it. A height is that of the gas's centre of mass over the sheet's middle plane, as that lies about the opening. A well is a minimum in which the gas is whole, and none of its atoms lies within 1.2 times their covalent radii's sum of one of the sheet's. A minimum that fails that test counts as bonded, but for a noble gas's. The energy that is simply called the well's is that of the lowest before the path's first hump, or where the faces are alike, of any deeper one after its last, whose mirror image would come first. One within the opening is any between the first and last humps, and can lie outside the sheet. The contacts are the shortest, and the tightest for the atoms' covalent radii, and needn't be whole shells. An element's widening is the mean move, away from the gas and within the sheet's plane, of its atom that is nearest to the gas and any up to 0.3 Å further.", "empty_sheet": {"cell": "C70", "lattice_constant_A": 2.456, "faces_are_alike": true, "widest_straight_channel_radius_to_the_nuclei_A": 1.59, "buckling_A": 0.0, "cell_moment_muB": 0, "about": "It was relaxed from the lowest form that an earlier search, in our DFT code, had found from starts near the plain cut. One whose atoms have hopped to other sites could be lower."}, "free_gas": {"moment_muB": 0}, "outcome": "There is no barrier to give, as no path gave a reliable top.", "energies": {"well_over_the_free_gas_eV": {"r²SCAN+rVV10": -0.103, "HSE06+D3(BJ)": -0.095, "rev-vdW-DF2": -0.093, "RPBE+D3(0)": -0.078}}, "agreement": {"well_over_the_free_gas": "The 4 functionals span 0.025 eV (24% of r²SCAN+rVV10's value), and agree on the sign."}, "well_before_the_top": {"height_A": 3.25, "from_the_axis_A": 1.93, "closest_contacts_A": ["Ar to C 3.56", "Ar to C 3.63", "Ar to C 3.66", "Ar to C 3.67", "Ar to C 3.69", "Ar to C 3.73"], "bader_charge_e": -0.01, "largest_move_of_a_sheet_atom_A": 0.01, "cell_moment_muB": 0}, "structures": {"about": "Cartesian positions in Å, from r²SCAN+rVV10, of the guest and then of 24 of the sheet's atoms about its way.", "cell": [[14.737, 0.0, 0.0], [-7.368, 12.762, 0.0], [0.0, 0.0, 14.0]], "empty": ["C -0.17 2.70 0.00", "C 2.36 -2.65 0.00", "C 3.62 -3.43 0.00", "C 2.42 -1.20 0.00", "C 2.42 1.20 0.00", "C 3.75 0.70 0.00", "C 1.12 3.37 0.00", "C 2.36 2.65 0.00", "C 3.75 -0.70 0.00", "C 4.97 -1.40 0.00", "C -3.48 0.72 0.00", "C -1.27 -5.00 0.00", "C -2.48 -2.90 0.00", "C -1.27 -3.60 0.00", "C -3.48 -0.72 0.00", "C -2.25 -1.50 0.00", "C -2.25 1.50 0.00", "C 1.16 -4.85 0.00", "C -0.17 -2.70 0.00", "C 1.12 -3.37 0.00", "C 0.00 0.00 0.00", "C 1.49 0.00 0.00", "C -0.74 1.29 0.00", "C -0.74 -1.29 0.00"], "well_before_the_top": ["Ar 1.05 -1.63 3.25", "C -0.17 2.70 0.00", "C 2.36 -2.65 0.00", "C 3.62 -3.43 0.00", "C 2.42 -1.20 -0.01", "C 2.42 1.20 0.00", "C 3.75 0.70 0.00", "C 1.12 3.37 0.00", "C 2.36 2.65 0.00", "C 3.75 -0.70 0.00", "C 4.97 -1.40 0.00", "C -3.48 0.72 0.00", "C -1.27 -5.00 0.00", "C -2.48 -2.90 0.00", "C -1.27 -3.60 0.00", "C -3.48 -0.72 0.00", "C -2.25 -1.50 0.00", "C -2.25 1.50 0.00", "C 1.16 -4.85 0.00", "C -0.17 -2.70 0.00", "C 1.12 -3.37 0.00", "C 0.00 0.00 0.00", "C 1.49 0.00 0.00", "C -0.74 1.29 0.00", "C -0.74 -1.29 0.00"]}, "run_times": ["r²SCAN+rVV10 relaxations of the perfect sheet's unit in VASP, at eight lattice constants (2 atoms): 292 s on 8 vCPUs (AMD EPYC).", "r²SCAN+rVV10 relaxation in VASP, with any trials of other spin states, 5 runs (70 to 71 atoms): 1,728 to 6,605 s each on 16 vCPUs (AMD EPYC, Intel Xeon).", "a search for resting places and paths, by the learned potential PET-MAD-S 1.6 (71 atoms): 1,694 s on 8 vCPUs (AMD EPYC).", "r²SCAN+rVV10 relaxation of one image across its path, in VASP, 21 runs (71 atoms): 366 to 3,523 s each on 16 vCPUs (AMD EPYC, Intel Xeon).", "r²SCAN+rVV10 search for a saddle in VASP, with the guest's vibrations and any trials of other spin states there (71 atoms): 4,077 s on 16 vCPUs (AMD EPYC).", "single points in VASP, with any trials of other spin states, by r²SCAN+rVV10, rev-vdW-DF2, RPBE+D3(0), 3 runs (70 to 71 atoms): 4,620 to 6,183 s each on 16 vCPUs (AMD EPYC).", "single points in VASP, with any trials of other spin states, by r²SCAN+rVV10, HSE06+D3(BJ), 3 runs (70 to 71 atoms): 4,759 to 8,801 s each on 32 vCPUs (AMD EPYC).", "single points in VASP, with any trials of other spin states, by r²SCAN+rVV10 (70 atoms): 8,585 s on 16 vCPUs (Intel Xeon).", "single points in VASP, with any trials of other spin states, by r²SCAN+rVV10, rev-vdW-DF2, RPBE+D3(0) (1 atoms): 249 s on 8 vCPUs (AMD EPYC).", "single points in VASP, with any trials of other spin states, by r²SCAN+rVV10, HSE06+D3(BJ) (1 atoms): 208 s on 8 vCPUs (AMD EPYC).", "single points in VASP, with any trials of other spin states, by r²SCAN+rVV10 (1 atoms): 88 s on 8 vCPUs (AMD EPYC)."]}